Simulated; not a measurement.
{"material": "amorphous Zr₀.₉La₀.₁O₁.₄₂N₀.₃₅ on monolayer WS₂", "family": "amorphous insulators on monolayer channels", "design": {"channel": "WS2", "host": "Zr", "guest": "La", "share": 0.1, "nitrogen": 0.2}, "what": "one periodic stack of amorphous Zr₀.₉La₀.₁O₁.₄₂N₀.₃₅ and monolayer WS₂, with two interfaces", "formula": "La4W12Zr36H8N14O61S24", "method": "A stack is periodic, with one perfect trigonal prismatic sheet of 12 formula units between the two faces of a film of the insulator. The film was melted and quenched alone by the learned potential PET-MAD, with every mass set to 25 u, and four hydrogens on each face, which extra anions balance (two H₂O in an oxide). Restraints kept it within 21 Å, the anions apart, and each hydrogen on an anion near its face. That potential, with D3's dispersion, laid the sheet on the film and set the stack's height. Then r²SCAN+rVV10 relaxed its atoms for up to about eight steps at Γ, and r²SCAN at one other k-point lined up the sheet and the film's middle by the potentials at their atoms. The insulator's edges are medians over 6 cells of the glass alone, which PET-MAD quenched and r²SCAN relaxed. They are from PBE0 with 1/ε∞ of exact exchange, in one snapshot of PET-MAD's zero-point and 300 K vibrations. The sheet is cut from the 2H crystal, as r²SCAN+rVV10 relaxes that. Its edges are the free sheet's in HSE06, each moved as spin–orbit coupling moves r²SCAN's. The code is our DFT code, but for the crystal, the spin–orbit shifts and the glass's ε∞, which are VASP's.", "check_against_measurements": {"summary": "This method failed its check, against 20 barriers for holes by photoemission on MoS₂ and WS₂ of one or more layers. A change of insulator was 1.31 eV off (root mean square), where 0.5 was allowed and predicting no change gives 1.28. The values were 1.0 eV off, and the worst, one each of TiO₂ and ZnO, 2.5 eV. Three changes of channel on silica were 0.95 eV off, against 0.57. Six conduction edges by internal photoemission were from 0.4 eV too low to 1.4 eV too high. These figures are from before hydrogen was tethered to the anions in the melt. The channel's gap, which the barrier for electrons subtracts, is unchecked, as are the density, the permittivity and the bonds.", "properties": {}}, "caveats": ["The barriers rest on the dipoles of the film's faces, which the potential and the assumed amount of hydrogen set, and the standard errors leave that out. The potential feels no long-range field, and nothing keeps a film unpolarised. So a stack's barriers are for the film's middle, between faces whose own can differ by 2 eV. An insulator that is grown on a sheet may meet it quite differently, and its screening of the sheet's gap isn't included.", "A stack has a gap if r²SCAN gives it over 0.3 eV at its one k-point. The others are averaged in, and the mean is unsound if they are the majority.", "By our own rule, a cell is partly crystallised if its cations' strongest Bragg peak is over half a perfect crystal's. Glassy ones have 0.15 to 0.4 of it, and some lie between.", "The hybrid's gaps of these glasses can miss those of real films by about 2 eV either way. Silica's is 9.9 eV against a measured 8.9 (Afanas'ev and Stesmans, 2000).", "The quick quench leaves defects in some films, such as molecules of water, or silicon with under four anions."], "against_photoemission": "This very pair wasn't compared. In the check's ZrO₂ on monolayer WS₂, the barrier for holes is 0.57 eV below one group's measured value. Nitrogen moves the valence edge, and this design may miss by another amount.", "this_stack": {"electron_barrier_ev": 1.591, "hole_barrier_ev": 0.461, "r2scan_gap_at_one_k_point_ev": 1.817}, "mean_of_all_stacks": {"electron_barrier_ev": 1.649, "hole_barrier_ev": 0.398, "percent_with_a_gap": 100.0}, "partly_crystallised": false, "strongest_bragg_peak_of_the_cations": 0.453, "closest_pair_across_without_hydrogen": {"atoms": "S–O", "angstrom": 2.95}, "hydrogens_on_no_anion": 0, "quench_ps": 14.1, "structure_from_learned_potential": {"lattice_angstrom": [[10.97, 0.0, 0.0], [-5.485, 9.5, 0.0], [0.0, 0.0, 22.902]], "sites_fractional": [["W", 0.1838, 0.6695, 0.0656], ["S", 0.8498, 0.3379, 0.9978], ["S", 0.8488, 0.3341, 0.1334], ["W", 0.3496, 0.0029, 0.064], ["S", 0.0167, 0.6706, 0.9993], ["S", 0.0168, 0.6695, 0.1343], ["W", 0.182, 0.168, 0.0631], ["S", 0.8532, 0.8371, 0.9977], ["S", 0.8496, 0.8384, 0.1321], ["W", 0.3499, 0.5037, 0.0626], ["S", 0.0157, 0.1715, 0.9956], ["S", 0.0168, 0.1696, 0.1323], ["W", 0.5163, 0.836, 0.0635], ["S", 0.1812, 0.5033, 0.996], ["S", 0.185, 0.502, 0.1328], ["W", 0.517, 0.3349, 0.0622], ["S", 0.1823, 0.0011, 0.9961], ["S", 0.1856, 0.0061, 0.1335], ["W", 0.6828, 0.6694, 0.0643], ["S", 0.349, 0.3357, 0.9943], ["S", 0.3505, 0.3359, 0.1288], ["W", 0.85, 0.004, 0.0639], ["S", 0.518, 0.67, 0.995], ["S", 0.5149, 0.6689, 0.1315], ["W", 0.6827, 0.1685, 0.0638], ["S", 0.3479, 0.8348, 0.9957], ["S", 0.3512, 0.8374, 0.1327], ["W", 0.8494, 0.5024, 0.0662], ["S", 0.5168, 0.168, 0.9947], ["S", 0.5173, 0.1698, 0.1312], ["W", 0.0185, 0.838, 0.0662], ["S", 0.6863, 0.5044, 0.9957], ["S", 0.6791, 0.5004, 0.1321], ["W", 0.0165, 0.3365, 0.0649], ["S", 0.6835, 0.0023, 0.9949], ["S", 0.6827, 0.0024, 0.132], ["Zr", 0.331, 0.5582, 0.7924], ["Zr", 0.1716, 0.6161, 0.4192], ["O", 0.3325, 0.1272, 0.8278], ["N", 0.1455, 0.8669, 0.4602], ["O", 0.0855, 0.6806, 0.3486], ["O", 0.8978, 0.1312, 0.4082], ["O", 0.2075, 0.6653, 0.5124], ["O", 0.2072, 0.8878, 0.7131], ["O", 0.0183, 0.451, 0.2655], ["Zr", 0.6712, 0.787, 0.6068], ["O", 0.621, 0.4421, 0.7046], ["O", 0.7352, 0.1362, 0.7303], ["N", 0.0755, 0.0759, 0.8709], ["Zr", 0.2053, 0.6916, 0.6942], ["O", 0.8287, 0.6185, 0.3672], ["Zr", 0.8711, 0.0753, 0.3217], ["O", 0.0852, 0.0973, 0.4892], ["O", 0.5769, 0.0181, 0.8386], ["O", 0.5893, 0.5056, 0.4662], ["Zr", 0.1758, 0.4082, 0.3045], ["Zr", 0.261, 0.8712, 0.5491], ["O", 0.854, 0.7878, 0.4465], ["Zr", 0.2727, 0.1869, 0.5493], ["O", 0.9143, 0.8973, 0.3359], ["O", 0.2041, 0.9835, 0.3475], ["O", 0.4437, 0.9727, 0.5964], ["O", 0.6258, 0.3306, 0.8293], ["O", 0.4399, 0.1972, 0.377], ["N", 0.143, 0.9578, 0.5856], ["O", 0.047, 0.404, 0.376], ["Zr", 0.8936, 0.211, 0.581], ["O", 0.9112, 0.6683, 0.5411], ["O", 0.9869, 0.6448, 0.7038], ["O", 0.8261, 0.9084, 0.548], ["Zr", 0.5775, 0.4397, 0.2545], ["O", 0.7363, 0.4064, 0.2777], ["O", 0.8769, 0.406, 0.7731], ["O", 0.3495, 0.8093, 0.4105], ["Zr", 0.9023, 0.4841, 0.336], ["N", 0.6881, 0.6617, 0.2483], ["O", 0.4239, 0.7256, 0.8433], ["O", 0.681, 0.9458, 0.6501], ["Zr", 0.8469, 0.2947, 0.4514], ["O", 0.6761, 0.8867, 0.3162], ["O", 0.3367, 0.3891, 0.255], ["Zr", 0.4506, 0.3854, 0.6489], ["La", 0.694, 0.9003, 0.4644], ["N", 0.4581, 0.2208, 0.2629], ["O", 0.0809, 0.8161, 0.8385], ["Zr", 0.0013, 0.531, 0.5451], ["O", 0.963, 0.1303, 0.6453], ["O", 0.5148, 0.5916, 0.6321], ["O", 0.2852, 0.5207, 0.444], ["O", 0.5508, 0.0264, 0.3811], ["Zr", 0.3532, 0.0028, 0.4136], ["Zr", 0.7103, 0.2187, 0.8111], ["O", 0.9839, 0.9426, 0.7371], ["Zr", 0.2963, 0.1852, 0.315], ["O", 0.9622, 0.519, 0.8825], ["Zr", 0.713, 0.7167, 0.3327], ["Zr", 0.1215, 0.2738, 0.4429], ["Zr", 0.0384, 0.8492, 0.6702], ["O", 0.7309, 0.1162, 0.5082], ["O", 0.8698, 0.2581, 0.8738], ["O", 0.5528, 0.4923, 0.336], ["O", 0.3107, 0.6173, 0.3242], ["Zr", 0.4702, 0.8183, 0.3391], ["O", 0.7442, 0.3195, 0.3815], ["Zr", 0.9802, 0.6085, 0.8036], ["O", 0.5536, 0.7047, 0.394], ["N", 0.2506, 0.3223, 0.602], ["Zr", 0.0229, 0.8162, 0.3823], ["Zr", 0.4521, 0.2837, 0.7795], ["Zr", 0.1495, 0.3098, 0.6826], ["O", 0.4583, 0.954, 0.278], ["La", 0.3279, 0.9239, 0.8088], ["Zr", 0.9929, 0.8879, 0.5157], ["O", 0.4962, 0.521, 0.7867], ["N", 0.6639, 0.8192, 0.7533], ["N", 0.7634, 0.3754, 0.5188], ["O", 0.4103, 0.8347, 0.7132], ["O", 0.5433, 0.7535, 0.5355], ["O", 0.77, 0.1667, 0.2902], ["O", 0.2064, 0.4074, 0.8432], ["O", 0.8075, 0.7502, 0.6594], ["Zr", 0.6006, 0.1839, 0.3145], ["Zr", 0.5862, 0.1901, 0.5482], ["O", 0.1816, 0.6563, 0.784], ["Zr", 0.7901, 0.5615, 0.4681], ["O", 0.8275, 0.6682, 0.7937], ["N", 0.2532, 0.3195, 0.3677], ["O", 0.2455, 0.5239, 0.705], ["Zr", 0.4412, 0.4808, 0.4103], ["La", 0.8075, 0.3976, 0.6802], ["O", 0.8432, 0.0254, 0.8176], ["O", 0.7534, 0.7932, 0.8784], ["Zr", 0.6293, 0.8642, 0.8342], ["O", 0.4006, 0.0693, 0.4978], ["O", 0.1516, 0.7148, 0.6109], ["Zr", 0.839, 0.0231, 0.7216], ["N", 0.0222, 0.3386, 0.5064], ["N", 0.9612, 0.5306, 0.4463], ["O", 0.058, 0.1919, 0.2834], ["O", 0.5076, 0.1452, 0.7356], ["O", 0.703, 0.1916, 0.6191], ["Zr", 0.6805, 0.6446, 0.7382], ["O", 0.0164, 0.2217, 0.7532], ["N", 0.47, 0.2622, 0.5881], ["Zr", 0.9496, 0.8923, 0.8263], ["Zr", 0.0281, 0.2214, 0.841], ["O", 0.3185, 0.3348, 0.4851], ["La", 0.3277, 0.5366, 0.5466], ["Zr", 0.544, 0.0207, 0.6772], ["N", 0.3103, 0.2927, 0.7166], ["N", 0.9902, 0.4057, 0.6179], ["H", 0.3084, 0.3573, 0.215], ["H", 0.7426, 0.7356, 0.2175], ["H", 0.9511, 0.3853, 0.2377], ["H", 0.4165, 0.9371, 0.2397], ["H", 0.9095, 0.3618, 0.8842], ["H", 0.1779, 0.1023, 0.8774], ["H", 0.9995, 0.5748, 0.9175], ["H", 0.7161, 0.6959, 0.889]]}, "structure_after_r2scan": {"lattice_angstrom": [[10.97, 0.0, 0.0], [-5.485, 9.5, 0.0], [0.0, 0.0, 22.902]], "sites_fractional": [["W", 0.2107, 0.6864, 0.0644], ["S", 0.8773, 0.3549, 0.9967], ["S", 0.8751, 0.3507, 0.1326], ["W", 0.3771, 0.0206, 0.0627], ["S", 0.0442, 0.6879, 0.9973], ["S", 0.0444, 0.6871, 0.1335], ["W", 0.2097, 0.1858, 0.0619], ["S", 0.8797, 0.8537, 0.996], ["S", 0.8769, 0.8546, 0.1321], ["W", 0.3768, 0.5205, 0.0618], ["S", 0.0429, 0.1888, 0.9946], ["S", 0.0445, 0.1864, 0.1317], ["W", 0.5439, 0.8533, 0.0622], ["S", 0.2087, 0.5206, 0.9945], ["S", 0.2123, 0.5198, 0.1324], ["W", 0.5445, 0.3515, 0.0611], ["S", 0.2092, 0.0185, 0.9941], ["S", 0.2125, 0.0227, 0.1322], ["W", 0.7098, 0.6866, 0.0635], ["S", 0.3767, 0.3527, 0.9929], ["S", 0.3789, 0.3532, 0.1285], ["W", 0.8774, 0.0205, 0.0629], ["S", 0.5444, 0.6866, 0.9938], ["S", 0.5415, 0.6866, 0.1308], ["W", 0.7099, 0.1853, 0.0626], ["S", 0.3752, 0.8522, 0.9944], ["S", 0.3787, 0.8548, 0.1314], ["W", 0.8767, 0.5198, 0.065], ["S", 0.544, 0.1848, 0.9928], ["S", 0.5444, 0.1862, 0.1306], ["W", 0.0451, 0.8548, 0.0647], ["S", 0.7131, 0.5215, 0.9945], ["S", 0.7062, 0.5168, 0.1317], ["W", 0.0441, 0.354, 0.0642], ["S", 0.7111, 0.0193, 0.9935], ["S", 0.7098, 0.0191, 0.1314], ["Zr", 0.3186, 0.5505, 0.7927], ["Zr", 0.164, 0.6134, 0.42], ["O", 0.3198, 0.1191, 0.8279], ["N", 0.1387, 0.8635, 0.4597], ["O", 0.0808, 0.6774, 0.3483], ["O", 0.8931, 0.1274, 0.4079], ["O", 0.1959, 0.6589, 0.513], ["O", 0.1952, 0.8779, 0.7136], ["O", 0.01, 0.4406, 0.266], ["Zr", 0.6656, 0.7829, 0.6064], ["O", 0.6115, 0.4328, 0.7059], ["O", 0.7247, 0.1291, 0.7305], ["N", 0.0632, 0.0685, 0.8719], ["Zr", 0.1936, 0.6823, 0.6937], ["O", 0.8224, 0.6157, 0.3667], ["Zr", 0.8684, 0.0715, 0.3217], ["O", 0.0817, 0.0948, 0.4893], ["O", 0.5668, 0.0104, 0.8404], ["O", 0.5838, 0.4992, 0.4657], ["Zr", 0.171, 0.4064, 0.3063], ["Zr", 0.2521, 0.8665, 0.5487], ["O", 0.8487, 0.7879, 0.4454], ["Zr", 0.2685, 0.1842, 0.5493], ["O", 0.9081, 0.8923, 0.3338], ["O", 0.1992, 0.98, 0.3475], ["O", 0.4366, 0.9679, 0.5957], ["O", 0.6136, 0.3231, 0.8315], ["O", 0.4357, 0.194, 0.376], ["N", 0.1362, 0.954, 0.5851], ["O", 0.0427, 0.4006, 0.3772], ["Zr", 0.8849, 0.2035, 0.5807], ["O", 0.9044, 0.6665, 0.5406], ["O", 0.9758, 0.6353, 0.7044], ["O", 0.8203, 0.9099, 0.5477], ["Zr", 0.571, 0.4368, 0.2563], ["O", 0.7299, 0.4026, 0.2778], ["O", 0.8646, 0.3971, 0.775], ["O", 0.3449, 0.8067, 0.4121], ["Zr", 0.897, 0.481, 0.3369], ["N", 0.6778, 0.6587, 0.2475], ["O", 0.4149, 0.7188, 0.8428], ["O", 0.672, 0.9389, 0.6506], ["Zr", 0.8412, 0.2913, 0.4511], ["O", 0.6716, 0.8859, 0.3199], ["O", 0.3319, 0.3893, 0.2555], ["Zr", 0.4424, 0.3805, 0.6498], ["La", 0.6858, 0.8972, 0.4639], ["N", 0.4507, 0.2166, 0.2615], ["O", 0.0689, 0.8081, 0.8387], ["Zr", 0.9904, 0.5254, 0.5467], ["O", 0.9547, 0.1245, 0.6451], ["O", 0.5132, 0.59, 0.6366], ["O", 0.2778, 0.5181, 0.445], ["O", 0.5457, 0.0231, 0.3814], ["Zr", 0.3487, 0.0015, 0.4136], ["Zr", 0.6973, 0.2114, 0.8121], ["O", 0.9757, 0.9376, 0.737], ["Zr", 0.2881, 0.182, 0.3153], ["O", 0.9517, 0.5155, 0.8825], ["Zr", 0.7068, 0.7149, 0.3333], ["Zr", 0.1155, 0.2714, 0.4443], ["Zr", 0.0285, 0.8411, 0.6694], ["O", 0.722, 0.1127, 0.5073], ["O", 0.8576, 0.2501, 0.8751], ["O", 0.5472, 0.4906, 0.3364], ["O", 0.3026, 0.6147, 0.3254], ["Zr", 0.4633, 0.8152, 0.3405], ["O", 0.7396, 0.3115, 0.3802], ["Zr", 0.968, 0.6026, 0.8028], ["O", 0.546, 0.7003, 0.3943], ["N", 0.2466, 0.32, 0.6025], ["Zr", 0.0183, 0.8136, 0.3815], ["Zr", 0.4415, 0.2761, 0.7803], ["Zr", 0.1398, 0.3021, 0.6826], ["O", 0.4546, 0.9515, 0.2783], ["La", 0.3177, 0.9162, 0.8076], ["Zr", 0.9853, 0.8868, 0.5156], ["O", 0.4862, 0.5157, 0.7869], ["N", 0.6579, 0.8141, 0.7542], ["N", 0.7597, 0.3741, 0.5194], ["O", 0.3997, 0.8274, 0.7122], ["O", 0.5362, 0.7456, 0.5361], ["O", 0.7671, 0.1626, 0.288], ["O", 0.1959, 0.4002, 0.8444], ["O", 0.8015, 0.747, 0.6592], ["Zr", 0.5962, 0.1787, 0.3131], ["Zr", 0.5802, 0.1873, 0.5481], ["O", 0.1705, 0.6472, 0.7836], ["Zr", 0.7847, 0.5607, 0.4675], ["O", 0.8145, 0.6605, 0.7934], ["N", 0.2491, 0.3172, 0.3693], ["O", 0.2358, 0.5168, 0.7047], ["Zr", 0.4336, 0.4777, 0.4119], ["La", 0.7957, 0.3861, 0.6814], ["O", 0.833, 0.0197, 0.8181], ["O", 0.7451, 0.7866, 0.8799], ["Zr", 0.6201, 0.8577, 0.835], ["O", 0.3933, 0.0681, 0.4979], ["O", 0.1388, 0.7107, 0.6112], ["Zr", 0.8307, 0.0174, 0.7219], ["N", 0.0146, 0.3345, 0.5071], ["N", 0.9506, 0.525, 0.4441], ["O", 0.06, 0.1867, 0.2854], ["O", 0.4981, 0.1372, 0.7376], ["O", 0.6959, 0.1847, 0.6186], ["Zr", 0.6672, 0.6371, 0.737], ["O", 0.0075, 0.2155, 0.7534], ["N", 0.4645, 0.2586, 0.5889], ["Zr", 0.9387, 0.8849, 0.826], ["Zr", 0.0171, 0.2152, 0.8412], ["O", 0.3129, 0.3342, 0.4862], ["La", 0.3183, 0.5331, 0.5478], ["Zr", 0.5348, 0.0132, 0.6771], ["N", 0.3011, 0.2867, 0.717], ["N", 0.9824, 0.4001, 0.6182], ["H", 0.2955, 0.3479, 0.2176], ["H", 0.7353, 0.7386, 0.2193], ["H", 0.9334, 0.3598, 0.2464], ["H", 0.4026, 0.9384, 0.2427], ["H", 0.8993, 0.3542, 0.8844], ["H", 0.1673, 0.0969, 0.876], ["H", 0.0023, 0.5766, 0.9147], ["H", 0.7054, 0.6859, 0.8837]]}, "definitions": "The barrier for holes is the channel's valence edge less the insulator's, and that for electrons is the insulator's conduction edge less the channel's. By our own rule, the glass's valence edge passes over one filled level for every 20 anions, which in oxides usually puts it 0.2 to 0.7 eV under the highest, and with nitrogen can put it further. Its conduction edge passes over up to as many empty levels that are spread over fewer than ten atoms.", "run_times": ["r²SCAN and HSE06 on the channel in our DFT code, 2 runs (3 to 12 atoms): 22 to 28 s each on 16 vCPUs (AMD EPYC, Intel Xeon).", "melt, quench and vibrations of the glass with PET-MAD, 6 runs (108 atoms): 1,938 to 2,370 s each on 4 vCPUs (AMD EPYC).", "r²SCAN relaxation of the glass in our DFT code, 6 runs (108 atoms): 148 to 864 s each on 16 vCPUs (AMD EPYC, Intel Xeon).", "levels of the glass in our DFT code, once with HSE06 and twice with dielectric-dependent PBE0, 6 runs (108 atoms): 274 to 532 s each on 16 vCPUs (AMD EPYC, Intel Xeon).", "melt and quench of the film with PET-MAD, 16 runs (123 atoms): 1,666 to 1,966 s each on 4 vCPUs (AMD EPYC).", "relaxation of the sheet on the film with PET-MAD and D3, 16 runs (159 atoms): 408 to 501 s each on 4 vCPUs (AMD EPYC).", "r²SCAN+rVV10 relaxation of the stack in our DFT code, 16 runs (159 atoms): 70 to 209 s each on 16 vCPUs (AMD EPYC, Intel Xeon)."]}